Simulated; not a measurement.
{"formula": "HfTa5B4", "space_group": "P4/m", "property": "orbital make-up of the electronic states", "method": {"name": "r²SCAN, with Löwdin's projections of the states", "program": "our DFT code", "known_error": "In our tests on 61 crystals, our DFT code and VASP agreed within 0.05 eV on a centre and 1 point on a share nine times in ten, but another choice of orbitals often changes a share by 10 to 60% of itself, and typically moves a centre by 0.1 eV, or by 0.3 for an early metal's d and 0.7 for a metal's p."}, "notes": ["Our DFT code projects the states on free atoms' orbitals, made orthogonal by Löwdin's method, and our own script averages over energy, so counts and shares are approximate.", "A shell's centre is the mean energy of the middle 80% of its filled states, over all its element's atoms, and its marks are the means around their 10% and 90% points. Its count includes its share of the bonds, so a formally empty shell has one too.", "Energies are from the Fermi level, and states are counted down to −17 eV. A shell may have gaps between its marks, so its centre is a mean and needn't be a level. Weight in a distant band can pull a mark far out, and the centre too.", "Densities of states are of both spins, and are converged to about 5%, except beside narrow peaks and in dips. Those at the Fermi level are averaged over about 0.1 eV, so beside a steep edge they take in its tail.", "The rest of the states lies in shells that aren't named, such as most elements' outer s, or in no orbital, as between the atoms. Most metals' empty p shells aren't projected on, so their neighbours' counts and shares take in part of that weight.", "These states are calculated without spin–orbit coupling, which would split Hf 5d and Ta 5d."], "values": {"filled_shells": {"Hf 5d": {"electrons_per_atom": 3.1, "centre_eV": -2.13, "lower_mark_eV": -5.9, "upper_mark_eV": -0.4}, "Ta 5d": {"electrons_per_atom": 3.9, "centre_eV": -2.51, "lower_mark_eV": -6.2, "upper_mark_eV": -0.6}, "B 2p": {"electrons_per_atom": 2.6, "centre_eV": -3.52, "lower_mark_eV": -7.0, "upper_mark_eV": -1.4}}, "states_at_the_fermi_level_per_eV_per_atom": 0.33, "mean_states_per_eV_per_atom_in_ranges_from_the_fermi_level": {"−1.5 to 0 eV": 0.6, "−0.3 to 0 eV": 0.41, "0 to 0.3 eV": 0.3, "0 to 1.5 eV": 0.23}, "shares_at_the_fermi_level_percent": {"Ta 5d": 64, "Hf 5d": 16, "B 2p": 11, "the rest": 9}, "states_at_the_fermi_level_per_eV_per_atom_of_its_element": {"Hf 5d": 0.53, "Ta 5d": 0.43, "B 2p": 0.09}}, "structure": {"cell": {"a": 6.234, "c": 3.298}, "sites": [["Hf", "1a", 0, 0, 0], ["Ta", "1c", 0.5, 0.5, 0], ["Ta", "4k", 0.179, 0.3272, 0.5], ["B", "4j", 0.107, 0.6057, 0]], "relaxed_in": "r²SCAN", "starting_structure": "a calculated one from the Alexandria database"}, "ground_state": {"method": "r²SCAN", "program": "our DFT code", "energy_above_hull_meV_per_atom": 67, "magnetic_order": "none"}, "notes_on_the_results": {"notes": ["Within 1.5 eV of the Fermi level the density of states, per eV and atom and averaged over about 0.1 eV, is highest (0.69) at −0.85 eV. Within 1.5 eV of the Fermi level it is lowest (0.15) at +1.20 eV."]}, "run_times": {"this_property": ["Our DFT code, r²SCAN single point with density of states (10 atoms, 396 k-points, 2,420-point k-mesh for the density of states): 31 s on 16 vCPUs (Intel Xeon)."]}}